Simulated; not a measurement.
{"formula": "Bi5MnFe4O15", "space_group": "P1", "property": "refractive index and optical absorption", "method": {"name": "r²SCAN+U by independent particles, moved to HSE06's gap, without excitons, local fields, phonons or spin–orbit coupling", "program": "dft", "known_error": "We have no test on magnets, and in our tests on 54 other crystals with direct gaps over 1.2 eV, it missed the refractive index measured below the gap by 3% on average."}, "notes": ["In a magnet one shift for all transitions is crude, and those within an ion's own shell, which colour many such crystals, are missing. If p, d or f levels of Bi form a band edge, spin–orbit coupling mixes them, which can brighten a weak or forbidden transition, though not one that parity forbids, and can shrink the spread between polarisations.", "The onsets share the error of HSE06's gap. In our tests on 44 magnetic insulators of 3d metals, HSE06 missed the measured gap, mostly an edge of absorption, by 0.7 eV on average, and was usually too wide.", "Coordinates of k are in the reciprocal axes of the conventional cell.", "The remaining notes are on the crystal's structure and ground state.", "In our tests on oxides, the gap in r²SCAN with a U missed measured ones by 0.5 eV on average, and was about as often too wide as too narrow.", "r²SCAN+U can choose the wrong magnetic order, or give one to a crystal that really has none."], "caution": "Some of these results are doubtful; see the notes after them.", "structure": {"cell": {"a": 5.685, "b": 9.663, "c": 12.347, "alpha": 97.81, "beta": 101.87, "gamma": 105.3}, "sites": [["Bi", "1a", 0, 0, 0], ["Bi", "1a", 0.0851, 0.9003, 0.3008], ["Bi", "1a", 0.1927, 0.8003, 0.6008], ["Bi", "1a", 0.3003, 0.7031, 0.9038], ["Bi", "1a", 0.3947, 0.5962, 0.1981], ["Bi", "1a", 0.4961, 0.4981, 0.5048], ["Bi", "1a", 0.5838, 0.3966, 0.7941], ["Bi", "1a", 0.6963, 0.3022, 0.1008], ["Bi", "1a", 0.8023, 0.1993, 0.3968], ["Bi", "1a", 0.8874, 0.0983, 0.6983], ["Mn", "1a", 0.3182, 0.2461, 0.2707], ["Mn", "1a", 0.8192, 0.7436, 0.7692], ["Fe", "1a", 0.0163, 0.5463, 0.3678], ["Fe", "1a", 0.1013, 0.4442, 0.6664], ["Fe", "1a", 0.2053, 0.3437, 0.9642], ["Fe", "1a", 0.4027, 0.1419, 0.5638], ["Fe", "1a", 0.5143, 0.049, 0.8699], ["Fe", "1a", 0.605, 0.9454, 0.1662], ["Fe", "1a", 0.7015, 0.8417, 0.4669], ["Fe", "1a", 0.9085, 0.6448, 0.0667], ["O", "1a", 0.0279, 0.6307, 0.7138], ["O", "1a", 0.0372, 0.6381, 0.2356], ["O", "1a", 0.074, 0.4792, 0.0483], ["O", "1a", 0.0935, 0.4534, 0.507], ["O", "1a", 0.0984, 0.9737, 0.5034], ["O", "1a", 0.201, 0.9017, 0.8599], ["O", "1a", 0.2207, 0.4334, 0.8337], ["O", "1a", 0.2616, 0.2726, 0.6474], ["O", "1a", 0.2586, 0.4292, 0.3149], ["O", "1a", 0.2989, 0.2613, 0.1162], ["O", "1a", 0.3061, 0.774, 0.0962], ["O", "1a", 0.3814, 0.6958, 0.4558], ["O", "1a", 0.417, 0.2384, 0.4319], ["O", "1a", 0.435, 0.2271, 0.9204], ["O", "1a", 0.4578, 0.0786, 0.2501], ["O", "1a", 0.4911, 0.0607, 0.7113], ["O", "1a", 0.4878, 0.5646, 0.6987], ["O", "1a", 0.5833, 0.5003, 0.0518], ["O", "1a", 0.6392, 0.0381, 0.0372], ["O", "1a", 0.632, 0.0239, 0.5186], ["O", "1a", 0.686, 0.875, 0.85], ["O", "1a", 0.6804, 0.853, 0.309], ["O", "1a", 0.7308, 0.3727, 0.3018], ["O", "1a", 0.7705, 0.3005, 0.6492], ["O", "1a", 0.8341, 0.8394, 0.6421], ["O", "1a", 0.8421, 0.8284, 0.1178], ["O", "1a", 0.8765, 0.6793, 0.4511], ["O", "1a", 0.8927, 0.6577, 0.9055], ["O", "1a", 0.9064, 0.1733, 0.9042], ["O", "1a", 0.9587, 0.0946, 0.2574]], "relaxed_in": "r²SCAN+U (U = 1.7 eV on Mn and 2.5 eV on Fe)", "starting_structure": "a calculated one from the Materials Project"}, "values": {"refractive_index_at_long_wavelengths": 2.42, "electronic_permittivity": 5.83, "refractive_index_at_589_nm": 2.53, "refractive_index_at_589_nm_by_polarisation": {"at 30° from a": 2.46, "at 21° from b": 2.56, "at 26° from c": 2.57}, "birefringence_at_long_wavelengths": 0.09, "birefringence_at_589_nm": 0.11, "abbe_number": null, "onset_of_direct_absorption_at_1_per_μm_eV": 3.27, "onset_above_band_gap_eV": 0.57, "onset_of_direct_absorption_at_10_per_μm_eV": 3.63, "direct_absorption_at_589_nm_per_μm": 0, "efficiency_of_an_ideal_solar_cell_0.5_μm_thick_by_direct_absorption_percent": 3.4}, "ground_state": {"method": "r²SCAN+U", "program": "dft", "energy_above_hull_meV_per_atom": 16, "magnetic_order": "ferrimagnetic"}, "notes_on_the_results": {"notes": ["Every transition is moved up by 1.25 eV, which makes the least direct gap 2.72 eV, as in HSE06. The band gap in HSE06 is 2.69 eV, and without phonons nothing is absorbed between the two. The calculated cell is nearly 5 copies of a smaller one, whose bands it folds together, so the least direct gap here may be an indirect gap of that smaller cell.", "The transition across r²SCAN+U's least direct gap, at a point near k = (0.14, 0.31, 0.28) in this cell's folded zone, is forbidden or nearly so: its Kane energy 2|p|²/m is under 0.01 eV. The first transition at that point whose mean Kane energy is 1 eV or more lies 1.92 eV higher.", "Direct absorption that is under 1 per μm, but can still matter in a thick piece, begins at the least direct gap of 2.72 eV.", "Some polarisation reaches 1 per μm at 2.74 eV, but from 2.83 to 3.24 eV none does, and only at 3.36 eV do they all. The first polarisation lies at 23° from a and the last at 48° from a, 33° apart. In between, the strongest absorption falls back to 0.00 per μm, at 3.07 eV.", "Up to 10 eV, the mean ε₂, smoothed by 0.1 eV, has peaks of 1.4 at 3.7 eV, 4.8 at 4.6 eV, 8.2 at 6.0 eV and 8.5 at 7.7 eV.", "The mean index rises by 0.0987 from 656 to 486 nm, for an Abbe number of 15.5, which doesn't count, since the crystal absorbs at or near those wavelengths.", "Sunlight (AM1.5G) offers 4.1 mA/cm² above the band gap of 2.69 eV, of which a film 500 nm thick on a mirror, with no reflection at its front, absorbs 1.5. With only the radiative loss of a perfect absorber with that gap, a film's efficiency would be 3.4%.", "A weaker band lies below the main absorption, and the onset at 1 per μm may be either's.", "The remaining notes are on the crystal's structure and ground state.", "Its opposed Mn and Fe moments are equal, as in an antiferromagnet, and it counts as ferrimagnetic only because no symmetry relates their sites."]}, "run_times": {"this_property": ["HSE06 single point with band energies (50 atoms, 16 k-points, bands at 7 k-points, spin-polarised): 3.4 min on 32 vCPUs (AMD EPYC).", "r²SCAN+U single point with independent-particle optics (50 atoms, 72 k-points, 433 bands, k·p interpolation between the k-points, spin-polarised): 8.3 min on 16 vCPUs (AMD EPYC).", "r²SCAN+U single point with independent-particle optics (50 atoms, 72 k-points, 1 k-point for the optics, 113 empty bands, spin-polarised): 11 min on 16 vCPUs (AMD EPYC).", "Together these used 6.9 vCPU-hours."]}}